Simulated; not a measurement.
{"formula": "Na3MoCl6", "space_group": "P-31c", "property": "lattice thermal conductivity", "of": {"temperature_K": 600}, "method": {"name": "the phonons' Boltzmann equation with three-phonon, four-phonon and isotope scattering but none by spins, and wave-like tunnelling between branches, on forces from r²SCAN+U+rVV10", "program": "The DFT code, phono3py 4.13 and FourPhonon 1.3, with our own scripts for the force constants", "known_error": "In our tests near 300 K, some in PBEsol, crystals that were too anharmonic for this method or had imaginary modes came out at 0.3 to 4 times the measured value."}, "notes": ["The forces are those of the ferromagnetic state that was calculated, at 0 K. Heat that the spins carry is left out, and so is their scattering of phonons. That scattering would lower the lattice's part, above all where the spins are disordered. In our test at 300 K, MnF₂, MnO and MnTe, and NiO and Fe₂O₃ with a U, came out at 0.7 to 1.4 times their measured conductivities, but Cr₂O₃ at 3.4 times.", "An element's sites are numbered in the order in which the structure lists them.", "Wavevectors q are in the reciprocal axes of the conventional cell.", "The remaining notes are on the crystal's structure and ground state.", "r²SCAN+U+rVV10 can choose the wrong magnetic order, or give one to a crystal that really has none."], "caution": "Some of these results are doubtful; see the notes after them.", "structure": {"cell": {"a": 6.79, "c": 12.215}, "sites": [["Na", "2a", 0, 0, 0.25], ["Na", "4f", "1/3", "2/3", 0.5377], ["Mo", "2c", "1/3", "2/3", 0.25], ["Cl", "12i", 0.0464, 0.3658, 0.1298]], "relaxed_in": "r²SCAN+U+rVV10 (U = 2.7 eV on Mo)", "starting_structure": "a measured one from the Crystallography Open Database"}, "values": {"conductivity_W_per_m_K": null}, "ground_state": {"method": "r²SCAN+U+rVV10", "program": "dft", "energy_above_hull_meV_per_atom": 0, "magnetic_order": "ferromagnetic", "kind_of_order_is_decided_in_this_method": false}, "notes_on_the_results": {"notes": ["The conductivity isn't settled, since in displacements as large as thermal motion's at 600 K the cubic forces are 34.7% of the harmonic ones, and we trust force constants of the lattice at rest only up to 30%. The fitted force constants give no imaginary phonon.", "Its phonons' widths are on average 12.6% of their frequencies, where we trust this perturbation theory only up to 8%. Without four-phonon scattering, whose calculated rates are unsure once they are so high, the mean width would be 7.5%. The solution itself came to 0.62 W/(m K), as a mean over directions. That and the figures below may be far off, and count as no values. In our tests, crystals that were too anharmonic mostly came out at 0.4 to 0.9 times their measured conductivities, but CuI at 4 times. The force constants were fitted to the forces in 70 randomly displaced supercells, with Born charges found by perturbation theory with PBEsol+U, on the crystal as relaxed in that, with a U of 4.38 eV on Mo.", "By direction, the solution came to 0.59 W/(m K) in the plane of a and b, and 0.66 along c.", "The heat capacity is 1.67 MJ/(m³ K). In displacements as large as classical thermal motion's, the cubic forces are 35% of the harmonic ones. The strongest bonds set that figure, which says little of a loosely held atom. Over all the modes, most of which carry little heat, the phonons' widths are on average 12.6% of their frequencies, and would be 7.5% without four-phonon scattering. Four-phonon collisions make 24% of the scattering of those that carry the heat.", "Half of the heat is carried by phonons below 30 cm⁻¹, and nine tenths below 117, in a spectrum that reaches 325 and whose widest gap runs from 220 to 255. Half is carried by free paths of over 7.2 nm, in modes that hold 0.64% of the heat capacity. Half is carried by phonons that are faster than 1.6 km/s, and half by those that live longer than 4.0 ps. These medians follow whichever modes still carry the heat, so more scattering can raise them.", "By frequency, in steps of 20 cm⁻¹ from zero, the shares of the heat are 21, 47, 11, 3, 4, 5, 3 and 2%, with 4% above 160. By branch, counted from the lowest at each wavevector, the first 6 carry 24, 19, 26, 5, 4 and 2%, and the other 54 together 21%.", "These are the 8 modes with the largest shares of the heat on this mesh of 405 wavevectors, each with its number of equivalent wavevectors, its frequency, speed and lifetime, and their joint share: branch 3 at q = (1/9, 0, 0), ×6, 23 cm⁻¹, 3.4 km/s, 10 ps, 9.2%; branch 3 at q = (1/9, 0, 1/5), ×12, 30 cm⁻¹, 3.2 km/s, 4.3 ps, 5.6%; branch 1 at q = (1/9, 0, 1/5), ×12, 15 cm⁻¹, 1.8 km/s, 13 ps, 5.2%; branch 1 at q = (1/9, 0, 0), ×6, 11 cm⁻¹, 1.6 km/s, 25 ps, 5.0%; branch 2 at q = (1/9, 0, 1/5), ×12, 16 cm⁻¹, 1.9 km/s, 9.6 ps, 4.2%; branch 3 at q = (0, 0, 1/5), ×2, 20 cm⁻¹, 3.5 km/s, 14 ps, 4.0%; branch 2 at q = (1/9, 0, 0), ×6, 13 cm⁻¹, 2.0 km/s, 9.8 ps, 3.0%; branch 1 at q = (1/9, 0, 2/5), ×12, 24 cm⁻¹, 1.9 km/s, 4.8 ps, 1.6%. The modes nearest Γ also stand for the longer waves that the mesh misses, so their shares, and those of the lowest frequencies, depend on the mesh. The four-phonon rates are sampled at random, so the lifetime and share of a mode that is scattered mostly that way can be far off.", "It would be 18% higher without four-phonon scattering, the same with one isotope of each element, and the same by relaxation times, which treat every collision as resisting the flow. Tunnelling between modes gives 49% of it, or 0.30 W/(m K), which is left out of the shares of the heat above. Our own correction for the longest sound waves, which phono3py's mesh samples poorly, gives 8% of the conductivity. In grains of 100 nm, whose walls scatter every phonon, it is 0.57 W/(m K), or 92% as much. That includes 0.30 W/(m K) of tunnelling, which was calculated again with the walls' scattering added to the modes' widths. Of the heat in those grains, tunnelling aside, half is carried below 30 cm⁻¹ and nine tenths below 122, and the lowest three branches carry 64%. With tunnelling, the conductivity within such a grain is 0.55 W/(m K) along a, 0.55 along b and 0.61 along c. Tunnelling isn't calculated again for the mean values without four-phonon scattering and with one isotope of each element, but is held at 0.30 W/(m K).", "By the fitted force constants, the lowest optical mode at Γ is 45 cm⁻¹, with 71% of its kinetic energy on Cl, 17% on Mo and 12% on Na (12% on Na2); and the lowest mode of the waves that double the cell, at A, is 28 cm⁻¹, moving the atoms mostly perpendicular to c, with 58% of its kinetic energy on Cl, 26% on Mo and 16% on Na (11% on Na2). Under 40 cm⁻¹ the fit can be off by tens of cm⁻¹, and can hide a weak instability. A mode can be low because its atoms are heavy, so these shares needn't show which atom is held most loosely.", "At 600 K its phonons are strongly damped. Heat then also shifts their frequencies, which is left out, and can change the value by a third or more.", "A separate calculation of its harmonic spectrum, by frozen waves, found no imaginary mode at its own wavevectors.", "The remaining notes are on the crystal's structure and ground state.", "The magnetic order is undecided, since the lowest states are too close to rank with confidence.", "The gap depends on the order: in r²SCAN+U+rVV10 and on the same k-points, another state, with opposed spins and no net moment, has a gap that is 0.19 eV wider.", "The gap in r²SCAN+U+rVV10 may be too narrow, but a U on Mo or W can also open a gap in a crystal that is really a metal."]}, "run_times": {"this_property": ["Drawing of randomly displaced supercells: 2 s on 4 vCPUs (AMD EPYC).", "r²SCAN+U+rVV10 single point, 74 runs (spin-polarised): from 10 s (60 atoms, 1 k-point) to 50 s (100 atoms, 4 k-points) on 16 vCPUs, summing to 25 min.", "PBEsol+U single point, 2 runs (20 atoms, spin-polarised): 15 s (32 k-points) and 19 s (75 k-points) on 4 vCPUs (AMD EPYC).", "PBEsol+U relaxation (20 atoms, 32 k-points, spin-polarised, 6 steps): 15 s on 16 vCPUs (Intel Xeon).", "PBEsol+U single point with band energies, 3 runs (20 atoms, 75 k-points, spin-polarised): from 12 s (bands at 28 k-points) to 14 s (bands at 21 k-points) on 16 vCPUs (AMD EPYC), summing to 39 s.", "PBEsol+U DFPT permittivity and Born charges with their ground state (20 atoms, 32 k-points, further k-points of its own for the field's response, spin-polarised): 40 s on 16 vCPUs (AMD EPYC).", "phono3py and FourPhonon, phonon Boltzmann transport with three-phonon scattering and randomly sampled four-phonon processes, after a fit of force constants to given forces (20 atoms, 405 three-phonon q-points): 5.5 min on 16 vCPUs (AMD EPYC).", "Together these used 8.5 vCPU-hours."]}}